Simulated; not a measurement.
{"property": "migration barrier of a dopant or an impurity", "host": "TaC", "host_structure": "rock-salt", "guest": "F", "defect": "interstitial F", "definition": "The highest point of the lowest path that was found on which the guest can travel without end in at least one direction, counted from the defect's lowest form (a form is a relaxed local minimum). As for diffusion in equilibrium, the path needn't pass through that form, though a guest that starts there has to get out of it first. The guest may take a host atom's site while that atom stays beside it (within 3.3 Å for the lowest form, unless the path has a lower one, and about 4.7 Å on the way). It leaves out the energy to form the defect, and any trapping at others.", "method": "Plane-wave PAW DFT in our DFT code, on the host's r²SCAN lattice, with the supercell fixed and all atoms free. Forms were relaxed from many starts and joined by climbing-image elastic bands, in r²SCAN at 420 eV, in 128 sites with 2×2×2 k-points. In all it took 28 relaxations and 33 bands in r²SCAN. r²SCAN's barrier is from single points on the deciding structures, at 520 eV with 4×4×4 k-points. It has no spin polarisation. There is no zero-point, thermal, spin–orbit or added dispersion term.", "known_errors": "r²SCAN missed 13 measured barriers of H, C, N and O in elemental metals by 0.18 eV on average (at worst 0.60 too high). No compound was checked. The search can miss a lower form or path. A second one, with other random starts and twice the effort, moved 3 of 97 barriers by over 0.1 eV. VASP, on the same structures, came within 0.02 eV of 18 r²SCAN barriers of closed-shell defects in hosts with a gap, on average, and 0.11 at worst.", "migration_barrier_eV": {"r2SCAN": 1.25}, "r2SCAN_barrier_is_for_travel": "in all three dimensions", "directions": {"about": "These are r²SCAN's as relaxed, and those by extent count from form A. Directions and planes are in the conventional cell, and stand for their equivalents, which together may span more dimensions than one path does. All but the lowest had a lighter search, and so are upper bounds.", "r2SCAN_barriers_by_extent_of_travel_eV": {"in all three dimensions": 1.14}, "if_it_never_rests_on_a_host_site": {"r2SCAN_barrier_eV": 0.8, "from_a_form_whose_r2SCAN_energy_is_eV": 0.83, "which_is": "F between the sites. Nearest to the guest are 4 Ta at 2.10 to 2.12 Å and 4 C at 2.15 to 2.17 Å."}}, "path": {"about": "Structures and energies here are r²SCAN's as relaxed, before the final single points, and energies count from form A. A letter stands for all of a form's copies by symmetry, and a hop may be taken either way. Up to five of the lowest forms are listed, with those on the path. Other atoms than those named may lie well off their sites.", "forms": {"A": {"r2SCAN_energy_eV": 0.0, "is": "F 0.5 Å from a site of C, with a displaced C atom 2.4 Å from it. Nearest to the guest are 3 Ta at 2.19 to 2.25 Å, 1 C at 2.42 Å, 1 Ta at 2.61 Å and 1 C at 2.72 Å."}, "B": {"r2SCAN_energy_eV": 0.17, "is": "F 0.4 Å from a site of C, with a displaced C atom 2.5 Å from it. Nearest to the guest are 3 Ta at 2.24 to 2.25 Å, 1 C at 2.50 Å and 3 Ta at 2.65 to 2.77 Å."}, "C": {"r2SCAN_energy_eV": 0.28, "is": "F 0.4 Å from a site of C, with a displaced C atom 2.4 Å from it. Nearest to the guest are 2 Ta at 2.21 Å, 1 C at 2.39 Å, 2 Ta at 2.45 Å and 1 C at 2.76 Å."}, "D": {"r2SCAN_energy_eV": 0.83, "is": "F between the sites. Nearest to the guest are 4 Ta at 2.10 to 2.12 Å and 4 C at 2.15 to 2.17 Å."}, "E": {"r2SCAN_energy_eV": 12.17, "is": "F on a site of Ta, with a displaced Ta atom 3.2 Å from it. Nearest to the guest are 1 C at 1.32 Å."}}, "hops": [{"hop": 1, "between": ["A", "D"], "largest_moves": "C by 1.7 Å and F by 1.4 Å", "r2SCAN_energies_along_it_eV": [0.0, 0.69, 0.85, 1.14, 1.06, 0.91, 0.85], "is_the_highest": true}, {"hop": 2, "between": ["A", "A"], "largest_moves": "C by 1.5 Å and F by 0.5 Å", "r2SCAN_energies_along_it_eV": [0.0, 0.33, 0.41, 0.21, 0.01]}], "a_sequence_of_hops_that_repeats": [1, 1, 2], "at_the_highest_saddle": "Nearest to the guest are 1 C at 1.92 Å and 3 Ta at 2.08 Å."}, "r2SCAN_as_relaxed_by_sites_in_the_supercell_eV": {"128": 1.14}, "structures": {"about": "The cells are the host's r²SCAN ones. The atoms are those within 4.5 Å of the guest, in Å from it, as r²SCAN relaxed them. The saddle needn't lie beside the lowest form.", "space_group": "Fm-3m (225)", "conventional_cell_ang": [[4.462, 0.0, 0.0], [0.0, 4.462, 0.0], [0.0, 0.0, 4.462]], "supercell_ang": [[0.0, 8.924, 8.924], [8.924, 0.0, 8.924], [8.924, 8.924, 0.0]], "lowest_form": ["F 0.00 0.00 0.00", "Ta 0.25 -2.16 0.33", "Ta 0.25 0.33 -2.16", "Ta -2.20 0.32 0.31", "C 0.96 1.57 1.57", "Ta 2.53 0.44 0.44", "C 0.23 -1.92 -1.92", "C -1.99 -1.91 0.31", "C -1.99 0.31 -1.91", "Ta 0.17 0.15 2.80", "Ta 0.17 2.80 0.15", "C 2.44 -1.87 0.32", "C 2.44 0.32 -1.87", "C 0.22 -1.97 2.56", "C 0.22 2.56 -1.97", "C -1.98 0.31 2.54", "C -1.98 2.54 0.30", "Ta -1.97 -1.90 -1.90", "C 0.28 2.48 2.48", "Ta 2.42 -1.87 -1.87", "C 2.56 0.23 2.67", "C 2.56 2.67 0.23", "Ta -1.98 -1.92 2.51", "Ta -1.98 2.51 -1.92", "Ta 2.44 -1.92 2.52", "Ta 2.44 2.52 -1.92", "Ta -2.04 2.56 2.55", "C 0.24 -4.21 0.31", "C 0.24 0.31 -4.21", "C -4.27 0.32 0.32", "Ta 2.57 2.58 2.58"], "highest_saddle": ["F 0.00 0.00 0.00", "C 1.11 1.11 1.11", "Ta 0.62 0.62 -1.89", "Ta 0.62 -1.89 0.62", "Ta -1.89 0.62 0.62", "C 0.58 -1.68 -1.68", "C -1.68 0.58 -1.68", "C -1.68 -1.68 0.58", "Ta -1.65 -1.65 -1.65", "Ta 2.97 0.56 0.56", "Ta 0.56 2.97 0.56", "Ta 0.56 0.56 2.97", "C 2.81 0.58 -1.65", "C 0.58 2.81 -1.65", "C 2.81 -1.65 0.58", "C -1.65 2.81 0.58", "C 0.58 -1.65 2.82", "C -1.65 0.58 2.82", "Ta 2.78 -1.64 -1.64", "Ta -1.64 2.78 -1.64", "Ta -1.64 -1.64 2.78", "C 0.59 0.59 -3.93", "C 0.59 -3.93 0.59", "C -3.93 0.59 0.59", "C 2.88 2.88 0.55", "C 2.88 0.55 2.88", "C 0.55 2.88 2.88", "Ta 0.58 -1.68 -3.90", "Ta 0.58 -3.90 -1.68", "Ta -1.68 0.58 -3.90", "Ta -1.68 -3.90 0.58", "Ta -3.90 0.58 -1.68", "Ta -3.90 -1.68 0.58", "Ta 2.81 2.81 -1.63", "Ta 2.81 -1.63 2.81", "Ta -1.63 2.81 2.81"]}, "warnings_in_any_run_including_those_set_aside": {"cutoff_below_recommended": "The cutoff of 420 eV is below the recommended 500 eV.", "neb_end_point": "The last end point has a residual force of 0.135 eV/Å, so the barrier from this end point is underestimated.", "barrier_in_doubt": "The path is highest at an end point, so it has no barrier, to the accuracy of force_tolerance."}, "run_times": ["a stretch of the search, which is many r²SCAN relaxations and elastic bands, in our DFT code, 6 runs (129 atoms): 882 to 6,773 s each on 16 vCPUs (AMD EPYC).", "r²SCAN single point, at the higher cutoff and on the finer mesh, in our DFT code, 4 runs (129 atoms): 351 to 424 s each on 16 vCPUs (AMD EPYC)."]}